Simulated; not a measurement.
{"film": "amorphous InGaZnO₄ (cooled at 270 K/ps)", "defect": "one added H", "method": "Plane-wave PAW DFT in VASP 6.6.1, with the potentials In_d, Ga_d_GW, Zn, O and H, at 450 eV, in a periodic amorphous cell of about 72 metal atoms, made self-consistent at the one k-point (¼, ¼, ¼). Each run begins with a rough one in PBEsol, which in a charged cell gives a BRMIX warning, as it starts from neutral atoms. Every run is a single point at a structure that r²SCAN relaxed in our DFT code, in a cell that a learned potential had quenched. A defect's structure is a minimum from a search about one site. It needn't be the lowest there, nor its charge the stable one. The cell has one defect for about 100 O, and a uniform background cancels any charge. Its O are matched to the perfect film's by the least movement, which also names any vacant site, and a distance from the defect is from the nearest of that site and its H. r²SCAN and LAK are meta-GGAs, and HSE06 is a screened hybrid. A quadrupole coupling, as NMR sees it, is C_Q = eQV_zz/h, where V_zz is the largest principal value in size of the electric field gradient at the nucleus, with the atoms at rest and no spin. η is that tensor's asymmetry, from 0 to 1, and near 1 the sign of C_Q means little. Q is 2.85783 for ²H, −25.58 for ¹⁷O, 772 for ¹¹⁵In, 107 for ⁷¹Ga and 122 for ⁶⁷Zn, in mb (Pyykkö, Mol. Phys. 116, 1328, 2018), the last good to 8%. The cores are frozen, so their polarisation is left out. The atoms described are any H, any hydroxyl's O, the nearest metal to any H on metal and, where electrons are trapped, the nearby metal or pair of metals whose spheres gain most s electrons in r²SCAN. Beside an H, those must also match the metals that hold the electrons in our DFT code. If that leaves no O or no metal, the most changed one is added, which is that within 4 Å whose 1s level the defect moves most, up or down. In, Ga and Zn count as bonded to O within 2.65, 2.35 and 2.5 Å, and to H within 2.45, 2.2 and 2.25, and H to O within 1.3.", "film's_making": "The film is modelled by 8 cubic, periodic and stoichiometric cells of 168 atoms, with no surface and no hydrogen of their own. A learned potential cooled each from a melt, at 270 K/ps from 1,900 to 700 K, at no pressure. r²SCAN relaxed the cells to zero pressure, though a cube keeps a shear stress of about 1 GPa, and aged them: it put a vacancy (neutral, and +2) or a proton at each O, or a hydride beside each metal atom, relaxed, undid that and relaxed again, and kept any form that was over 0.04 eV lower with no O–O or metal–metal bond. A wider search can still find lower ones. A sputtered or ALD film isn't made so, and its structure may differ.", "known_errors": "Against PySCF's r²SCAN with all electrons in 11 small molecules, the gradients at In, Ga and Zn were on average 10 to 12% too small with the usual potentials, and 2 to 4% with semicore ones, which free the next s and p shells. With either they were about 4% too small at O, and 3% too large at H. In four cells of amorphous InGaZnO₄, semicore potentials raised In's by 10%, Ga's by 9% and Zn's by 4%. No value here is corrected for that. In five defects' cells with the usual potentials, a cutoff of 600 eV or four k-points moved an element's in r²SCAN by under 1% on average. No larger cell was tried, and no second code has repeated a film.", "lab_check": "Against seven measured couplings of Zn, Ga and O in crystalline oxides and hydroxides, r²SCAN's median miss was 20%, which misses our bar of 15%, LAK's 20% and HSE06's 18%. r²SCAN's were 20 to 26% too small at three Ga, 43% at the one Zn, and up to 17% too large at three O. With semicore potentials, which we tried afterwards, its median miss was 18%. We found none at In or H, or in a film.", "series": "Quadrupole couplings: added H atoms in amorphous InGaZnO₄ (cooled at 270 K/ps)", "cell": {"name": "cell 1, site 158", "atoms_with_no_defect": "In24 Ga24 Zn24 O96", "side_Å": 13.06, "film's_density_g/cm³": 5.75}, "charge": "−1", "hydrogen_is": "a hydroxyl", "atoms_within_4_Å_of_the_defect_or_described_below,_by_their_numbers_in_this_cell,_xyz_in_Å": "H 168: 0.00 0.00 0.00; O 136: -0.56 0.34 0.71; O 158: 1.92 0.93 1.14; Zn 61: -2.09 -0.86 0.92; Zn 58: 0.52 2.30 0.66; In 7: 0.54 -1.00 -2.26; Ga 43: -0.68 1.33 -2.08; In 3: 0.68 -0.30 2.48; O 93: 1.54 -1.86 1.35; O 151: 0.60 2.57 -1.33; Zn 67: 2.87 -0.78 0.43; O 123: 0.08 -2.97 -1.05; O 121: 2.49 -1.56 -1.40; O 114: -1.41 -1.17 2.75; O 87: -2.66 -1.96 -0.54; Ga 31: 0.66 -3.32 0.69; O 161: -2.42 1.91 -1.71; O 102: -1.16 3.12 1.21; O 104: -3.42 0.74 0.84; O 86: 2.11 0.54 -3.14; Ga 47: -2.70 2.29 1.57", "about_this_form": ["Its H is bonded as at charge +1, and metals nearby trap the two further electrons. Except in Ga-rich films with no In, such forms nearly always lie over their site's form at +1 in HSE06, even with the Fermi level at the conduction edge."], "nuclei": [{"nucleus": "²H of atom 168", "is": "a hydroxyl's H", "neighbours_(and_how_many_O_each_metal_has)": "nearest O at 0.967 and 2.42 Å; its O has Zn at 1.95 Å (4 O), Zn at 2.24 Å (5 O), In at 2.25 Å (6 O)", "C_Q_MHz": {"r²SCAN": 0.294, "LAK": 0.294, "HSE06": 0.297}, "η": {"r²SCAN": 0.02, "LAK": 0.02, "HSE06": 0.02}}, {"nucleus": "¹⁷O of atom 136", "is": "a hydroxyl's O", "neighbours_(and_how_many_O_each_metal_has)": "Zn at 1.95 Å (4 O), Zn at 2.24 Å (5 O), In at 2.25 Å (6 O); H at 0.967 Å", "from_the_defect_Å": 0.97, "in_the_perfect_film": "Ga at 1.84 Å (4 O), Zn at 1.97 Å (4 O), In at 2.04 Å (5 O)", "moved_from_there_Å": 1.78, "in_the_perfect_film_in_r²SCAN": {"C_Q_MHz": 5.79, "η": 0.24}, "C_Q_MHz": {"r²SCAN": -6.27, "LAK": -6.61, "HSE06": -6.23}, "η": {"r²SCAN": 0.29, "LAK": 0.25, "HSE06": 0.28}}, {"nucleus": "¹¹⁵In of atom 7", "is": "a metal with a share of the trapped electrons", "neighbours": "O at 2.10, 2.20, 2.36 and 2.37 Å; nearest metal Ga at 2.64 Å", "from_the_defect_Å": 2.53, "in_the_perfect_film": "O at 2.04, 2.10, 2.10, 2.23 and 2.25 Å; nearest metal Zn at 3.12 Å", "moved_from_there_Å": 0.27, "s_electrons_gained_in_r²SCAN": 0.16, "in_the_perfect_film_in_r²SCAN": {"C_Q_MHz": -232, "η": 0.26}, "C_Q_MHz": {"r²SCAN": -383, "LAK": -393, "HSE06": -408}, "η": {"r²SCAN": 0.36, "LAK": 0.35, "HSE06": 0.35}}, {"nucleus": "⁷¹Ga of atom 43", "is": "a metal with a share of the trapped electrons", "neighbours": "O at 1.88, 1.88 and 1.93 Å; nearest metal In at 2.64 Å", "from_the_defect_Å": 2.56, "in_the_perfect_film": "O at 1.84, 1.84, 1.84 and 1.89 Å; nearest metal Zn at 2.79 Å", "moved_from_there_Å": 0.37, "s_electrons_gained_in_r²SCAN": 0.07, "in_the_perfect_film_in_r²SCAN": {"C_Q_MHz": 13.8, "η": 0.3}, "C_Q_MHz": {"r²SCAN": 8.5, "LAK": 9.2, "HSE06": 9.0}, "η": {"r²SCAN": 0.75, "LAK": 0.94, "HSE06": 0.76}}], "other_atoms_within_4_Å": {"columns": "the atom (and its neighbours), its distance from the defect in Å, C_Q in MHz in the perfect film in r²SCAN, the same here in r²SCAN, LAK and HSE06, and η here in r²SCAN", "rows": ["O 158 (In2Zn2, was In2Zn) 2.42 3.86 2.45 2.28 2.60 0.88", "Zn 61 (4 O) 2.44 -20.4 -20.0 -20.3 -21.0 0.88", "Zn 58 (5 O, was 4 O) 2.45 -24.5 -17.0 -17.4 -17.6 0.66", "In 3 (6 O, was 5 O) 2.59 -123 -132 -130 -138 0.98", "O 93 (InGaZn) 2.76 5.11 4.88 4.54 5.05 0.55", "O 151 (InGaZn2) 2.95 -2.25 -2.38 -2.26 -2.48 0.89", "Zn 67 (4 O) 3.01 27.4 25.4 25.9 25.8 0.73", "O 123 (InGa2) 3.16 3.71 3.36 3.10 3.57 0.64", "O 121 (InGaZn2) 3.26 3.32 -3.49 -3.44 -3.51 0.87", "O 114 (In2GaZn, was In2Zn) 3.31 5.10 -1.23 -1.21 -1.17 0.72", "O 87 (Ga2Zn) 3.35 5.79 5.86 5.46 6.07 0.30", "Ga 31 (4 O) 3.45 15.3 13.0 12.9 13.4 0.56", "O 161 (InGaZn) 3.53 -5.71 5.52 5.15 5.72 0.95", "O 102 (GaZn2) 3.54 5.30 4.52 4.19 4.71 0.93", "O 104 (In2GaZn) 3.60 -2.09 -3.42 -3.33 -3.48 0.75", "O 86 (In2Zn2) 3.83 1.71 2.83 2.65 2.98 0.35", "Ga 47 (4 O) 3.88 -18.2 -22.6 -22.6 -23.8 0.39"]}, "run_times": ["r²SCAN ground state, with core levels and field gradients, in VASP, 2 runs (168 to 169 atoms): 602 to 793 s each on 16 vCPUs (AMD EPYC, Intel Xeon).", "LAK ground state, with core levels and field gradients, in VASP (169 atoms): 763 s on 16 vCPUs (Intel Xeon).", "HSE06 ground state, with core levels and field gradients, in VASP (169 atoms): 3,791 s on 16 vCPUs (AMD EPYC)."]}